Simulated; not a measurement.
{"formula": "Ru2HfGe", "space_group": "Fm-3m", "property": "relaxed structure and formation energy", "method": {"name": "r²SCAN", "program": "dft", "known_error": "On alloys and other crystals with few anions or none in our tests, it missed measured formation enthalpies by 0.05 eV per atom and volumes by 1.5% on average. Its competing phases and elements may have used one too. Put on one zero, their energies agreed within 0.13 meV per atom in nine of ten, but about one magnetic run in fifty ended in another state."}, "notes": ["A learned potential took the relaxation's first steps, and DFT finished it. No distortion of lower symmetry was looked for, except any that an order of spins or orbitals brings, so the crystal may be unstable against one.", "The values with spin–orbit coupling rest on a further run, with no atom moved. All the others leave it out.", "The hull is built from a list of measured and predicted phases of these elements, in the same method. Most of those were relaxed by a learned potential and then loosely by DFT, which in a few left the potential's cell as it was.", "In our tests the cohesive energies of 22 transition metals missed by 0.4 eV per atom on average, and a compound carries its elements' errors in proportion.", "The formation energy is relative to hcp Ru, hcp Hf and diamond Ge.", "Our list of phases has no other structure of this formula, so none was compared.", "The relaxed crystal is itself among the listed phases, one from the Materials Project."], "caution": "Some of these results are doubtful; see the notes after them.", "structure": {"cell": {"a": 6.215}, "sites": [["Ru", "8c", 0.25, 0.25, 0.25], ["Hf", "4a", 0, 0, 0], ["Ge", "4b", 0.5, 0.5, 0.5]], "relaxed_in": "r²SCAN", "before_relaxation": {"source": "a calculated one from the Open Quantum Materials Database", "space_group": "Fm-3m", "cell": {"a": 6.259}, "sites": [["Ru", "8c", 0.25, 0.25, 0.25], ["Hf", "4a", 0, 0, 0], ["Ge", "4b", 0.5, 0.5, 0.5]]}}, "values": {"formation_energy_eV_per_atom": -0.694, "energy_above_hull_meV_per_atom": 0, "cohesive_energy_eV_per_atom": 6.4, "band_gap_eV": 0.0, "states_at_fermi_level_per_eV_per_atom": 0.013, "unenhanced_sommerfeld_coefficient_mJ_per_K2_per_mol_of_atoms": 0.03, "density_g_per_cm3": 12.54, "volume_Å3_per_atom": 15.01, "magnetic_order": "none", "formation_energy_with_spin_orbit_eV_per_atom": -0.697, "band_gap_with_spin_orbit_eV": 0.0, "states_at_fermi_level_with_spin_orbit_per_eV_per_atom": 0.013, "dimensions_of_bonding": 3, "is_polar": false, "nearest_neighbours_Å": {"Ru–Ge": 2.69, "Ru–Hf": 2.69}, "neighbours": {"Ru": "4 Ge at 2.69 Å, 4 Hf at 2.69 Å and 6 Ru at 3.11 Å", "Hf": "8 Ru at 2.69 Å and 6 Ge at 3.11 Å", "Ge": "8 Ru at 2.69 Å and 6 Hf at 3.11 Å"}, "lowest_mixture_of_other_formulas": [{"formula": "HfRuGe", "space_group": "Ima2", "share_of_atoms": 0.75, "formation_energy_eV_per_atom": -0.815, "structure_is_by_analogy": true}, {"formula": "Ru", "share_of_atoms": 0.25}], "energy_above_that_mixture_meV_per_atom": -83}, "notes_on_the_results": {"notes": ["The states at the Fermi level are averaged over about 0.1 eV. The mesh of k-points doesn't resolve so few, so they and the Sommerfeld coefficient are only rough.", "No lower state came from starting with parallel spins.", "Any gap is under 0.05 eV, as the valence and conduction bands touch or nearly do. They are at most 0.03 eV apart.", "With spin–orbit coupling it has no gap, as the valence and conduction bands touch.", "Its bands, in r²SCAN, touch or overlap only slightly, and that functional can close a real gap."]}, "run_times": {"relaxation_and_ground_state": ["The learned potential PET-MAD, first guess at the structure, which DFT may not use (4 atoms): 11 s on 4 vCPUs (Intel Xeon).", "r²SCAN single point, 4 runs (4 atoms): from 5 s (8×8×8 k-mesh, light settings) to 6 s (8×8×8 k-mesh, spin-polarised, light settings) on 4 vCPUs (AMD EPYC), summing to 23 s.", "r²SCAN relaxation, 2 runs (4 atoms): 6 s (9×9×9 k-mesh, 4 steps) and 10 s (15×15×15 k-mesh, 3 steps) on 4 vCPUs (AMD EPYC).", "r²SCAN single point with band energies, 3 runs (4 atoms, 9×9×9 k-mesh): from 5 s (bands at 11 k-points) to 11 s (bands at 377 k-points) on 4 vCPUs (AMD EPYC), summing to 24 s.", "r²SCAN single point with density of states (4 atoms, 13×13×13 k-mesh): 9 s on 4 vCPUs (AMD EPYC).", "r²SCAN+SOC single point with density of states (4 atoms, 13×13×13 k-mesh): 16 s on 16 vCPUs (AMD EPYC).", "r²SCAN+SOC single point with band energies (4 atoms, 13×13×13 k-mesh, bands at 7 k-points): 19 s on 4 vCPUs (AMD EPYC).", "Together these used 11 vCPU-minutes."]}}